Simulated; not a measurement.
{"material": "GaN with Sc on 50% of the cation sites, as a (0001) film at +3% biaxial strain", "series": ["GaN with n Sc on cation sites, in a cell of 48 formula units, as a film at +3% strain: the number n changes", "GaN with 24 Sc on cation sites, in a cell of 48 formula units, as a film: the strain changes"], "method": "Plane-wave PAW DFT in our DFT code, with static nuclei, in a neutral periodic cell of 48 formula units, Ga24Sc24N48. Structures were searched with the learned potential PET-MAD, which also proposed the steps, and relaxed on r²SCAN+rVV10's forces at the k-point (¼, ¼, ¼). Values in r²SCAN, PBEsol and LDA are each relaxed again in that functional, on its own lattice, and HSE06's are single points on the r²SCAN+rVV10 structures. Energies, gaps and charges are taken on four k-points that include Γ, after a search for lower electronic states, which also tries spin in the main method, and in the others if the gap is narrow. A gap is between the last filled and the first empty level there, a defect's included. The smooth cutoff is centred at 570 eV, or 510 eV in HSE06. The film is a bulk cell with no surfaces, whose plane is held at this strain from the same composition's stress-free wurtzite phase (positive is tensile). Its height is free. The cations are in one fixed quasi-random arrangement. Coordinations are Hoppe's effective ones, with their weighted bond lengths. The layered structure is the wurtzite's own cell, relaxed with each column's mean buckling held at zero, so it needn't be a minimum. Two cells' levels are lined up by the mean electrostatic potential at their N atoms. There is no vibrational, surface or interface energy.", "known_errors": ["The checks against measurements give mean differences, for r²SCAN+rVV10 unless another method is named. Our marks were set beforehand. A value's is in brackets, and changes between compositions or stresses have to be within 50% of their size, with 80% going the right way.", "The lattice constant a, against AlScN and GaScN films: 0.8% off on 13 values (mark 1%); the changes are 31% off; 9 of 9 go the right way. This met our marks.", "The ratio c/a, against AlScN, AlBN, GaScN and ZnMgO films: 0.9% off on 20 values (mark 1.5%); the changes are 33% off; 12 of 12 go the right way. This met our marks.", "The HSE06 gap, against AlScN, AlBN, AlYN and ZnMgO films: 12% off on 13 values (mark 10%); the changes are 39% off; 7 of 8 go the right way. This missed our marks.", "The dopant's share past which rock salt is lower than wurtzite, against where it first appears in films: 33% off on 4 values (mark 25%). This missed our marks. It's 49% against 35 to 40% in AlScN, 37% against 58% in ZnMgO, and 19% against 30% in AlCrN.", "Other dopants weren't checked, nor the effects of vacancies or strain.", "VASP's r²SCAN+rVV10 differs by 1% on 7 energies (of 339 meV per formula unit on average).", "In undoped crystals, on 33 energies (of 350 meV per formula unit on average), the differences from the RPA are 3% for r²SCAN+rVV10, 5% for r²SCAN, 9% for PBEsol, 6% for LDA and 4% for HSE06.", "A doped cell's stress-free phases are searched twice, the second time harder. So a lower form may remain.", "Another quasi-random arrangement of the dopants changed 36 energies between phases by 5% on average, and 27 meV per formula unit at most."], "energy_over_the_wurtzite_phase_meV_per_formula_unit": {"layered hexagonal (held flat)": {"r²SCAN+rVV10": 60.6, "r²SCAN": 72.4, "PBEsol": 49.2, "LDA": 41.8, "HSE06": 67.6, "methods_agree_on_the_sign": "yes"}}, "lowest_of_these": {"r²SCAN+rVV10": "wurtzite", "r²SCAN": "wurtzite", "PBEsol": "wurtzite", "LDA": "wurtzite", "HSE06": "wurtzite"}, "changes": {"from": "GaN with Sc on 50% of the cation sites, as a (0001) film at 0% biaxial strain", "the layered hexagonal (held flat) phase's energy over the wurtzite phase's, in meV per formula unit": {"r²SCAN+rVV10": -112.3, "r²SCAN": -116.3, "PBEsol": -108.6, "LDA": -104.5, "HSE06": -115.7, "methods_agree_on_the_sign": "yes"}, "the wurtzite phase's gap, in eV": {"r²SCAN+rVV10": -0.68, "r²SCAN": -0.6, "PBEsol": -0.66, "LDA": -0.95, "HSE06": -0.66, "methods_agree_on_the_sign": "yes"}, "the wurtzite phase's last filled and first empty levels, in eV": {"HSE06": [0.52, -0.15]}}, "phases": {"wurtzite": {"search": "PET-MAD relaxed 17 starts, of which 17 kept this phase, and r²SCAN+rVV10 refined 1.", "r²SCAN+rVV10": {"a_A": 3.484, "c_A": 4.814, "c_over_a": 1.382, "mean_u": 0.4293, "least_and_most_buckling_of_a_column_A": [0.18, 0.46], "volume_per_cation_site_A3": 25.31, "by_element": {"Ga": {"coordination": 3.9, "bond_A": 1.982, "bader_charge_e": 1.63}, "Sc": {"coordination": 4.2, "bond_A": 2.127, "bader_charge_e": 1.9}, "N": {"coordination": 4.0, "bond_A": 2.044, "bader_charge_e": -1.77}}, "mean_stress_in_the_plane_GPa": 4.9}, "r²SCAN": {"a_A": 3.485, "c_A": 4.86}, "PBEsol": {"a_A": 3.482, "c_A": 4.792}, "LDA": {"a_A": 3.459, "c_A": 4.708}, "gap_eV": {"r²SCAN+rVV10": 2.39, "r²SCAN": 2.51, "PBEsol": 1.97, "LDA": 1.79, "HSE06": 3.19}}, "layered hexagonal (held flat)": {"r²SCAN+rVV10": {"a_A": 3.484, "c_A": 4.551, "c_over_a": 1.306, "mean_u": 0.5, "least_and_most_buckling_of_a_column_A": [0.0, 0.0], "volume_per_cation_site_A3": 23.93, "by_element": {"Ga": {"coordination": 4.0, "bond_A": 1.994, "bader_charge_e": 1.66}, "Sc": {"coordination": 4.7, "bond_A": 2.124, "bader_charge_e": 1.89}, "N": {"coordination": 4.3, "bond_A": 2.057, "bader_charge_e": -1.77}}, "mean_stress_in_the_plane_GPa": -3.8}, "r²SCAN": {"a_A": 3.485, "c_A": 4.575}, "PBEsol": {"a_A": 3.482, "c_A": 4.537}, "LDA": {"a_A": 3.459, "c_A": 4.48}, "gap_eV": {"r²SCAN+rVV10": 1.73, "r²SCAN": 1.74, "PBEsol": 1.33, "LDA": 1.28, "HSE06": 2.51}, "last_filled_and_first_empty_levels'_shifts_from_the_wurtzite_phase_eV": {"HSE06": [0.38, -0.3]}}}, "r²SCAN+rVV10_structure_of_the_wurtzite_phase": {"cell_A": [[10.453, 0.0, 0.0], [0.0, 12.071, 0.0], [0.0, 0.0, 9.628]], "fractional_positions": {"Ga": "0.9944 0.0021 0.0051; 0.1685 0.2420 0.0079; 0.9995 0.0114 0.5051; 0.1503 0.2566 0.5063; 0.9944 0.1753 0.7629; 0.1595 0.4110 0.7631; 0.9922 0.6639 0.2572; 0.9913 0.4923 0.5120; 0.9971 0.6604 0.7522; 0.3393 0.1760 0.2672; 0.5003 0.4103 0.2666; 0.5140 0.2486 0.5150; 0.5128 0.9203 0.2573; 0.5039 0.9216 0.7528; 0.8337 0.2508 0.0100; 0.6709 0.0072 0.5117; 0.8327 0.2501 0.5076; 0.6746 0.1693 0.7647; 0.8295 0.4136 0.7609; 0.6615 0.4923 0.0093; 0.8319 0.9106 0.2660; 0.6798 0.4997 0.5056; 0.8306 0.7372 0.5113; 0.6751 0.6604 0.7656", "Sc": "0.9978 0.1634 0.2417; 0.1600 0.4121 0.2360; 0.9941 0.4973 0.9864; 0.1603 0.7520 0.9972; 0.1595 0.9218 0.2445; 0.1526 0.7493 0.4904; 0.1639 0.9242 0.7424; 0.3367 0.0086 0.0020; 0.4986 0.2545 0.9864; 0.3413 0.0041 0.4839; 0.3291 0.1714 0.7299; 0.5087 0.4201 0.7313; 0.3366 0.4949 0.9930; 0.5012 0.7521 0.9869; 0.3345 0.6673 0.2488; 0.3250 0.4909 0.4900; 0.5132 0.7517 0.4998; 0.3281 0.6655 0.7368; 0.6773 0.9978 0.9886; 0.6648 0.1636 0.2415; 0.8287 0.4176 0.2460; 0.8406 0.7530 0.9901; 0.6700 0.6647 0.2356; 0.8394 0.9193 0.7273", "N": "0.9829 0.9938 0.2102; 0.1772 0.2379 0.2110; 0.9941 0.1704 0.4578; 0.1470 0.4132 0.4550; 0.0018 0.0210 0.7071; 0.1475 0.2574 0.7080; 0.9979 0.1685 0.9690; 0.1642 0.4028 0.9738; 0.9940 0.5090 0.2006; 0.1560 0.7477 0.2283; 0.9849 0.6532 0.4637; 0.1573 0.9251 0.4682; 0.9967 0.4944 0.7219; 0.1524 0.7494 0.7153; 0.0015 0.6642 0.9534; 0.1609 0.9271 0.9742; 0.3467 0.0091 0.2314; 0.4925 0.2548 0.2096; 0.3351 0.1836 0.4784; 0.5138 0.4118 0.4784; 0.3425 0.9969 0.7087; 0.5149 0.2459 0.7227; 0.3247 0.1734 0.9462; 0.5078 0.4223 0.9469; 0.3397 0.4929 0.2288; 0.5006 0.7601 0.2177; 0.3334 0.6670 0.4784; 0.5197 0.9235 0.4635; 0.3189 0.4914 0.7175; 0.5143 0.7504 0.7250; 0.3300 0.6661 0.9675; 0.5020 0.9211 0.9557; 0.6751 0.9891 0.2080; 0.8321 0.2507 0.2106; 0.6710 0.1668 0.4621; 0.8336 0.4114 0.4640; 0.6644 0.0086 0.7190; 0.8314 0.2524 0.7127; 0.6765 0.1706 0.9719; 0.8204 0.4091 0.9658; 0.6509 0.4913 0.2116; 0.8424 0.7545 0.2090; 0.6768 0.6584 0.4554; 0.8353 0.9154 0.4762; 0.6835 0.5058 0.7082; 0.8339 0.7388 0.7171; 0.6715 0.6545 0.9745; 0.8481 0.9206 0.9419"}}, "run_times": ["one phase's search with PET-MAD, and its r²SCAN+rVV10 relaxations in our DFT code (96 atoms): 161 s on 4 vCPUs (AMD EPYC).", "one phase's search with PET-MAD, and its r²SCAN+rVV10 relaxations in our DFT code (96 atoms): 159 s on 8 vCPUs (AMD EPYC).", "one phase's r²SCAN+rVV10 relaxations in our DFT code as a clamped film, with starts and steps from PET-MAD (96 atoms): 175 s on 8 vCPUs (AMD EPYC).", "one route's r²SCAN+rVV10 relaxations and elastic bands in our DFT code, with starts and steps from PET-MAD (96 atoms): 523 s on 8 vCPUs (AMD EPYC).", "r²SCAN+rVV10 single points in our DFT code, with a search for lower electronic states and Bader charges (96 atoms): 411 s on 16 vCPUs (AMD EPYC).", "the phases, bands and saddle relaxed again in r²SCAN, in our DFT code, with steps from PET-MAD (96 atoms): 1,133 s on 8 vCPUs (Intel Xeon).", "r²SCAN single points in our DFT code, with a search for lower electronic states (96 atoms): 213 s on 16 vCPUs (Intel Xeon).", "the phases, bands and saddle relaxed again in PBEsol, in our DFT code, with steps from PET-MAD (96 atoms): 361 s on 8 vCPUs (AMD EPYC).", "PBEsol single points in our DFT code, with a search for lower electronic states (96 atoms): 52 s on 16 vCPUs (Intel Xeon).", "the phases, bands and saddle relaxed again in LDA, in our DFT code, with steps from PET-MAD (96 atoms): 798 s on 8 vCPUs (Intel Xeon).", "LDA single points in our DFT code, with a search for lower electronic states (96 atoms): 38 s on 16 vCPUs (AMD EPYC).", "HSE06 single points in our DFT code, with a search for lower electronic states (96 atoms): 33 s on one H100."]}